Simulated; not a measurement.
{"formula": "Cs3AgHg2Cl8", "space_group": "P-3m1", "property": "Bader charges", "method": {"name": "r²SCAN+rVV10, with Bader's analysis of the density", "program": "our DFT code", "known_error": "In our tests on over 100 crystals, our DFT code's and VASP's mean charges of an element differed by 0.01 e in the median, and by about 0.3 e at most, in perchlorates, where our DFT code's match a calculation with all the electrons."}, "notes": ["Sites are numbered by element in the order of the structure's list, and are given only where an element's atoms differ by 0.05 e or more.", "A Bader charge is not an oxidation state: in a salt it's usually smaller, and in an alloy it also counts how the atoms share the space.", "Our own script averages the atoms' charges, and gives any maximum of the density on a bond between two like atoms of a non-metal or metalloid to those atoms.", "The values leave out spin–orbit coupling.", "The remaining notes are on the crystal's structure and ground state.", "r²SCAN+rVV10 puts Cu's and Ag's filled d levels too high, so such a compound's gap is typically 1 to 2 eV too narrow, and can close."], "values": {"mean_charges_e": {"Cs": 0.88, "Ag": 0.66, "Hg": 0.85, "Cl": -0.63}, "charges_of_unlike_sites_e": {"Cl1": -0.58, "Cl2": -0.64}, "mean_basin_volumes_Å3": {"Cs": 39.0, "Ag": 18.4, "Hg": 25.1, "Cl": 33.1}}, "structure": {"cell": {"a": 7.286, "c": 9.787}, "sites": [["Cs", "1a", 0, 0, 0], ["Cs", "2d", "1/3", "2/3", 0.3936], ["Ag", "1b", 0, 0, 0.5], ["Hg", "2d", "1/3", "2/3", 0.8128], ["Cl", "2d", "1/3", "2/3", 0.0575], ["Cl", "6i", 0.1602, 0.8398, 0.6798]], "relaxed_in": "r²SCAN+rVV10", "starting_structure": "a calculated one from the Alexandria database"}, "ground_state": {"method": "r²SCAN+rVV10", "program": "our DFT code", "energy_above_hull_meV_per_atom": 32, "magnetic_order": "none"}, "run_times": {"this_property": ["Our DFT code, r²SCAN+rVV10 single point with Bader charges (14 atoms, 100 k-points): 41 s on 4 vCPUs (Intel Xeon)."]}}